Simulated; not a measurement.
{"formula": "C9H5NO3", "space_group": "Pbcn", "property": "band gap", "method": {"name": "HSE06, without phonons or spin–orbit coupling, but for the values that name the coupling", "program": "dft", "known_error": ""}, "notes": ["HSE06's band edges were sought on its k-mesh, at points where the ground state's bands lie at or near their edges, and where its own levels pointed to a narrower gap. So a place that symmetry doesn't fix is usually taken from those bands, and is only rough.", "Coordinates of k are in the reciprocal axes of the conventional cell."], "structure": {"cell": {"a": 5.107, "b": 18.603, "c": 7.81}, "sites": [["C", "4c", 0, 0.0323, 0.25], ["C", "4c", 0, 0.1432, 0.25], ["C", "4c", 0, 0.8103, 0.25], ["C", "8d", 0.1649, 0.0839, 0.1656], ["C", "8d", 0.192, 0.0781, 0.6644], ["C", "8d", 0.194, 0.1519, 0.6631], ["H", "4c", 0, 0.7521, 0.25], ["H", "8d", 0.1508, 0.3208, 0.0951], ["H", "8d", 0.1643, 0.4548, 0.0995], ["O", "4c", 0, 0.208, 0.25], ["O", "8d", 0.1482, 0.4173, 0.5677], ["N", "4c", 0, 0.9576, 0.25]], "relaxed_in": "r²SCAN+rVV10", "starting_structure": "a measured one from the Crystallography Open Database"}, "values": {"band_gap_eV": 2.58, "gap_type": "indirect, but nearly direct", "valence_top_at": "Γ", "conduction_bottom_at": "near k = (0.33, 0, 0)", "least_direct_gap_eV": 2.61, "least_direct_gap_at": "near k = (0.44, 0, 0)", "band_gap_with_spin_orbit_eV": 2.58}, "ground_state": {"method": "r²SCAN+rVV10", "program": "dft", "energy_above_hull_meV_per_atom": 370, "band_gap_eV": 1.45, "magnetic_order": "none"}, "notes_on_the_results": {"notes": ["Spin–orbit coupling doesn't change the gap in r²SCAN on this structure, and so is taken not to change HSE06's."]}, "run_times": {"this_property": ["HSE06 single point with band energies (72 atoms, 18 k-points, bands at 8 k-points): 50 s on 32 vCPUs (Intel Xeon).", "r²SCAN single point, 2 runs (72 atoms): 13 s (18 k-points) and 22 s (48 k-points) on 16 vCPUs (Intel Xeon).", "r²SCAN single point with band energies, 3 runs (72 atoms, 18 k-points): from 10 s (bands at 7 k-points) to 26 s (bands at 37 k-points) on 16 vCPUs (Intel Xeon), summing to 49 s.", "r²SCAN+SOC single point with band energies (72 atoms, 18 k-points, with a search for the band edges over many further k-points): 46 s on 16 vCPUs (Intel Xeon).", "Together these used 61 vCPU-minutes.", "Of these, the runs added for a study of the band edges with spin–orbit coupling (methods run: r²SCAN, r²SCAN+SOC) used 35 vCPU-minutes.", "A calculation may also rest on runs that weren't added for it."]}}